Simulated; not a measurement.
{"formula": "Ba3CaB24", "space_group": "P4/mmm", "property": "relaxed structure and formation energy", "method": {"name": "r²SCAN", "program": "dft", "known_error": "On alloys and other crystals with few anions or none in our tests, it missed measured formation enthalpies by 0.05 eV per atom and volumes by 1.5% on average. Its competing phases and elements may have used any of our builds. Put on one zero, their energies agreed within 0.13 meV per atom in nine of ten, but about one magnetic run in fifty ended in another state."}, "notes": ["A learned potential took the relaxation's first steps, and DFT finished it. No distortion of lower symmetry was looked for, except any that an order of spins or orbitals brings, so the crystal may be unstable against one.", "The hull is built from a list of measured and predicted phases of these elements, in the same method. Most of those were relaxed by a learned potential and then loosely by DFT, which in a few left the potential's cell as it was.", "A label such as Ba1 counts that element's sites, in the structure's order.", "The formation energy is relative to bcc Ba, fcc Ca and α-rhombohedral B.", "Our list of phases has no other structure of this formula, so none was compared."], "caution": "Some of these results are doubtful; see the notes after them.", "structure": {"cell": {"a": 4.236, "c": 16.946}, "sites": [["Ba", "1a", 0, 0, 0], ["Ba", "2g", 0, 0, 0.2523], ["Ca", "1b", 0, 0, 0.5], ["B", "2h", 0.5, 0.5, 0.0519], ["B", "2h", 0.5, 0.5, 0.2001], ["B", "2h", 0.5, 0.5, 0.304], ["B", "2h", 0.5, 0.5, 0.4507], ["B", "8t", 0.2042, 0.5, 0.3784], ["B", "8t", 0.2051, 0.5, 0.126]], "relaxed_in": "r²SCAN", "before_relaxation": {"source": "a guess, made by putting other elements into another crystal's structure, and relaxing or resizing it with learned potentials", "space_group": "P4/mmm", "cell": {"a": 4.238, "c": 16.968}, "sites": [["Ba", "1a", 0, 0, 0], ["Ba", "2g", 0, 0, 0.2521], ["Ca", "1b", 0, 0, 0.5], ["B", "2h", 0.5, 0.5, 0.0519], ["B", "2h", 0.5, 0.5, 0.2004], ["B", "2h", 0.5, 0.5, 0.3044], ["B", "2h", 0.5, 0.5, 0.451], ["B", "8t", 0.2043, 0.5, 0.379], ["B", "8t", 0.2049, 0.5, 0.1261]]}}, "values": {"formation_energy_eV_per_atom": -0.493, "energy_above_hull_meV_per_atom": 4, "cohesive_energy_eV_per_atom": 6.09, "band_gap_eV": 0.0, "states_at_fermi_level_per_eV_per_atom": 0.011, "unenhanced_sommerfeld_coefficient_mJ_per_K2_per_mol_of_atoms": 0.03, "density_g_per_cm3": 3.89, "volume_Å3_per_atom": 10.86, "magnetic_order": "none", "dimensions_of_bonding": 3, "is_polar": false, "nearest_neighbours_Å": {"B–B": 1.67, "Ca–B": 3.08, "Ba–B": 3.12}, "neighbours": {"Ba1 and Ba2": "24 B at 3.12 to 3.13 Å", "Ca": "24 B (16 at 3.08 and 8 at 3.11 Å)", "B1, B2, B3 and B6": "5 B at 1.74 to 1.78 Å and 4 Ba at 3.12 to 3.13 Å", "B4": "5 B (1 at 1.67 and 4 at 1.75 Å) and 4 Ca at 3.11 Å", "B5": "5 B at 1.73 to 1.78 Å, 2 Ca at 3.08 Å and 2 Ba at 3.13 Å"}, "lowest_mixture_of_other_formulas": [{"formula": "BaB6", "space_group": "Pm-3m", "share_of_atoms": 0.75, "formation_energy_eV_per_atom": -0.503, "structure_is_from": "the Materials Project"}, {"formula": "CaB6", "space_group": "Pm-3m", "share_of_atoms": 0.25, "formation_energy_eV_per_atom": -0.477, "structure_is_from": "the Materials Project"}], "energy_above_that_mixture_meV_per_atom": 4}, "notes_on_the_results": {"notes": ["The states at the Fermi level are averaged over about 0.1 eV. The mesh of k-points doesn't resolve so few, so they and the Sommerfeld coefficient are only rough.", "The relaxed crystal is itself among the listed phases, one built by analogy with a form of Ba₃SmB₂₄.", "No moments survive from a start with parallel spins.", "Any gap is under 0.05 eV, as the valence and conduction bands touch or nearly do.", "Its bands, in r²SCAN, touch or overlap only slightly, and that functional can close a real gap."]}, "run_times": {"relaxation_and_ground_state": ["The learned potential PET-MAD, first guess at the structure, which DFT may not use (28 atoms): 16 s on 4 vCPUs (AMD EPYC).", "r²SCAN single point, 2 runs (28 atoms): 13 s (144 k-points, light settings) and 22 s (32 k-points, spin-polarised) on 4 vCPUs (AMD EPYC).", "r²SCAN single point, 2 runs (28 atoms): 11 s (288 k-points) and 11 s (144 k-points, spin-polarised, light settings) on 16 vCPUs (AMD EPYC).", "r²SCAN relaxation (28 atoms, 243 k-points, 5 steps): 11 s on 16 vCPUs (AMD EPYC).", "r²SCAN single point with band energies, 4 runs (28 atoms, 243 k-points): from 6 s (bands at 13 k-points) to 24 s (bands at 255 k-points) on 16 vCPUs (AMD EPYC), summing to 55 s.", "Together these used 27 vCPU-minutes."]}}